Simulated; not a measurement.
{"fragment": "MoO2Br2", "formula": "MoO2Br2", "covered_by": "H*, 12 in the cell, or 10.7 a nm²", "face": "Mo(110)", "about": "Part of a network of reactions for the thermal atomic layer deposition of Mo on itself. The slab was cut from the crystal at rev-vdW-DF2's lattice (a = 3.149 Å), and is 6.7 Å thick, with its lowest 50% of atoms held. In rev-vdW-DF2's tests of this slab with Cl, CO and an adatom, a finer k-mesh than the energies' moved an energy of adsorption by up to 0.03 eV (1.5%), a wider cell (where the site was the same) by 0.02 eV (0.8%), and more held layers by 0.02 eV (0.9%), where the percentages are of those energies' mean size. ", "method": "Plane-wave PAW DFT in our DFT code. rev-vdW-DF2 made the structures and vibrations, from starts that learned potentials proposed, and r²SCAN+rVV10, optB88-vdW and RPBE are single points on those structures. optB88-vdW is close kin to rev-vdW-DF2, so their agreement shows little. RPBE has no dispersion, so it binds large fragments too weakly, to the slab and to each other. A star marks what is adsorbed. Energies are electronic, with no zero-point energy unless they say so. PET-MAD ran with D3 dispersion. The slab is Mo64, with its lowest 32 atoms held, in a cell of 1.12 nm² by 22.5 Å, with a dipole correction. Its k-mesh is 2×2 shifted for structures and 3×3 for energies, which are extrapolated from a Gaussian smearing of 0.2 eV. Each energy had a search for lower electronic states. rev-vdW-DF2's also tested for a magnet, and the other methods have spin only where it found one. In a bond or a structure the slab's atoms are marked (s) and the layer's (l), and z is from the slab's highest atom under the layer alone. Atoms count as bonded within 1.22 times the sum of their covalent radii plus 0.1 Å, and hollows of different stacking aren't told apart. Wavenumbers are with the slab held still, so by the reduced mass the stretch of a bond to one of its atoms is too low, by up to about half where that atom is much the lighter. The layer is held still too, so the stretch of a heavy atom's bond to one of its light atoms can be several times too low. The layer's copies are spectators, and whatever the equation names is added to them. Every structure has that same count, which stay whole on the slab but are arranged anew, and its energy is taken against the layer alone, as its own search arranged it, which needn't be the lowest way. What is added can squeeze the spectators into the rest of a small cell, which can cost more than on a wide face at this coverage. Only a metal atom that is added, bare or in a complex, may bond to spectators, and not if one of its ligands is their like. Any other bond to one counts as another species, and so as another step. Whether such a layer would form, or last at a process's temperature, isn't tested here.", "the_layer_alone_in_rev-vdW-DF2": {"copies_by_their_bonds": {"H to 3 Mo": 12}}, "known_errors": ["Against 9 binding energies of H, O and small molecules on Ru, Rh and Ir, derived from measurements, the mean absolute error was 0.33 eV (29% of the mean size) in rev-vdW-DF2, 0.49 (43%) in r²SCAN+rVV10, 0.33 (29%) in optB88-vdW and 0.29 (25%) in RPBE. In rev-vdW-DF2, all of them were too strong. RPBE's error is mostly that of NH₃ and two alkanes, which it binds too weakly or not at all. In rev-vdW-DF2, 7 differences between them of over 0.2 eV (0.61 on average) were 25% off, and 100% had the right sign. So rev-vdW-DF2 missed our pass mark (0.2 eV and 25%, with differences under 50% off and 85% right in sign). Trends between faces are barely tested. No measured case had a halogen, a precursor or a large ligand, or was on Mo or a compound.", "In all 26 whole reactions that were checked against tabulated enthalpies (of metal halides, carbonyls and RuO₄), all four methods put the way from the gaseous precursor to the film too far uphill, by a mean 1.6 to 1.9 eV a molecule (47% to 57% of the mean size). Their spread doesn't show this error, and how it's shared among the steps is unknown.", "That check is of clean faces. Among spectators only two values were checked, water's binding among O on Ru and CO's barrier to burning among O on Rh (with 0.44 of a layer, against the measured 0.5), and the mean absolute error was 0.18 eV (20% of the mean size) in rev-vdW-DF2, 0.33 (37%) in r²SCAN+rVV10, 0.18 (21%) in optB88-vdW and 0.27 (30%) in RPBE. These are too few for a pass.", "A lower arrangement may exist. A fragment that is no step's reactant has seldom had such a start.", "Of 161 random states and tops on covered faces, a search twice as long from another seed found one lower by over 0.1 eV for 29 (18%), by 1.12 eV at most, and only a higher one for 25. It found one for 1 of the 2 that had none.", "In 14 random cases with no spin in the narrower cells, VASP's r²SCAN+rVV10 gave the saddles' heights over their two ends within 0.008 eV of this program's on average (1.0% of their mean size), and 0.04 eV at worst."], "search": "The learned potential PET-MAD relaxed 56 starts, and then 32 changes to the lowest. The starts brought the free molecule down onto the layer or into a hole in it, or took its poses from the clean face, so a lower form may lie behind a barrier. Some were set aside, as it broke up (9 starts). Another learned potential relaxed the lowest again. DFT relaxed 3 of the proposed structures. The given state is from one that was taken from the path of a step.", "reaction": "MoO2Br2(g) → MoO2Br2*", "its_energy_eV": {"covered": {"rev-vdW-DF2": -4.37, "r²SCAN+rVV10": -4.93, "optB88-vdW": -4.33, "RPBE": -2.34, "range": "2.59 eV, 65% of their mean size (0.60 eV without RPBE)", "signs": "agree"}, "clean": {"rev-vdW-DF2": -5.44, "r²SCAN+rVV10": -6.05, "optB88-vdW": -5.37, "RPBE": -3.3}}, "rise_from_the_clean_face_eV": {"rev-vdW-DF2": 1.06, "r²SCAN+rVV10": 1.12, "optB88-vdW": 1.04, "RPBE": 0.96, "range": "0.16 eV, 15% of their mean size (0.08 eV without RPBE)", "signs": "agree"}, "entrance": "PET-MAD pressed the molecule through the layer onto the slab and lifted it off in several ways, and DFT relaxed only the highest point of the lowest one or two, with the height of its centre held and springs that keep its bonds from stretching far, which can raise it. A point whose layer then moved by over 0.8 Å is passed over, so the easiest way in may be lower. It lay 3.1 Å from the slab, and at -0.43 eV against the free molecule in rev-vdW-DF2. So no clear barrier over the gas was seen, but the potential may hide one further in.", "in_rev-vdW-DF2": {"bonded": "Mo to 4 Mo; Br to 2 Mo; O to 2 Mo; O to 3 Mo", "bonded_on_the_clean_face": "Mo to 4 Mo; Br to 3 Mo; Br to 2 Mo; O to 2 Mo; O to 3 Mo", "bonds_to_the_slab_Å": {"Mo1–Mo(s)": [2.49, 2.65, 2.74, 3.36], "Br2–Mo(s)": [2.69, 2.8], "O4–Mo(s)": [2.06, 2.17], "O5–Mo(s)": [2.06, 2.15, 2.18]}, "own_bonds_Å": {"Mo1–Br2": 2.81, "Mo1–Br3": 2.44, "Mo1–O4": 1.94, "Mo1–O5": 2.12}, "bader_charge_e": -1.91, "bader_charges_e": {"Mo1": 1.12, "Br2": -0.46, "Br3": -0.46, "O4": -1.02, "O5": -1.09}, "work_function_eV": {"the_layer_alone": 4.84, "with_it": 5.18}, "wavenumbers_cm-1": "34 47 64 97 110 132 159 187 265 287 363 407 424 495 565", "to_the_nearest_spectators_Å": ["O4–H(l) 2.28", "O4–H(l) 2.71", "O5–H(l) 2.87"], "structure_Å": "Mo1 0.00 0.00 2.00; Br2 1.99 -1.93 2.43; Br3 -1.43 -0.93 3.75; O4 -0.80 1.74 1.74; O5 1.80 0.90 1.34; Mo(s) 1.58 -0.80 0.03; Mo(s) 0.52 1.82 0.02; Mo(s) -1.18 -0.83 -0.03; Mo(s) -2.10 1.85 0.13; Mo(s) 2.43 -3.29 0.02; Mo(s) 3.31 1.76 0.04; H(l) -1.73 3.72 1.11; H(l) 1.05 3.60 1.05; H(l) 4.65 0.88 1.07"}, "doubts": ["Some of these results are doubtful; see the notes after them."], "notes_on_the_results": {"doubts": ["On PET-MAD 9 of 56 starts of MoO2Br2* broke up, so it may split where it reaches the slab, as most of those starts put it in a ready hole in the layer. Its state is only the lowest that stayed whole.", "On PET-MAD 97 of 112 starts of MoO2Br2* on the clean face broke up, so it may split as it lands. Its state is only the lowest that stayed whole."]}, "run_times": ["a search for a fragment's layers with the learned potential PET-MAD (90 atoms): 822 s on 16 vCPUs (AMD EPYC).", "anneals by molecular dynamics, and relaxations with a learned potential, and not DFT (76 atoms): 95 s on one shared H100.", "relaxations with a learned potential, and not DFT, 2 runs (76 to 81 atoms): 1 to 2 s each on one shared H100.", "rev-vdW-DF2 relaxation of a slab in our DFT code, 7 runs (76 to 81 atoms): 32 to 272 s each on 16 vCPUs (AMD EPYC, Intel Xeon).", "rev-vdW-DF2 single point on a slab in our DFT code, with a search for lower electronic states, 6 runs (76 to 81 atoms): 19 to 1,272 s each on 16 vCPUs (AMD EPYC, Intel Xeon).", "a search for a fragment's poses with the learned potential PET-MAD (69 atoms): 492 s on 16 vCPUs (AMD EPYC).", "a search for a fragment's poses among spectators with the learned potential PET-MAD (81 atoms): 533 s on 16 vCPUs (AMD EPYC).", "r²SCAN+rVV10 single point on a slab in our DFT code, with a search for lower electronic states, 4 runs (76 to 81 atoms): 155 to 212 s each on 16 vCPUs (AMD EPYC).", "optB88-vdW single point on a slab in our DFT code, with a search for lower electronic states, 4 runs (76 to 81 atoms): 38 to 165 s each on 16 vCPUs (AMD EPYC, Intel Xeon).", "RPBE single point on a slab in our DFT code, with a search for lower electronic states, 4 runs (76 to 81 atoms): 41 to 93 s each on 16 vCPUs (AMD EPYC, Intel Xeon).", "rev-vdW-DF2 force constants of an adsorbate by finite differences in our DFT code (81 atoms): 513 s on 16 vCPUs (AMD EPYC).", "rev-vdW-DF2 relaxation with a molecule's height held in our DFT code, with the learned potential PET-MAD choosing the steps, 2 runs (81 atoms): 160 to 486 s each on 16 vCPUs (AMD EPYC, Intel Xeon)."]}